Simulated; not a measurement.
{"formula": "Zr3Ni2RhGa3", "space_group": "P-62m", "property": "plasma frequency and Fermi velocity", "method": {"name": "r²SCAN", "program": "The DFT code and BoltzTraP2 26.3.1", "known_error": "In our tests on 28 metals, its plasma frequencies missed the measured ones by 13% in the median and were mostly too high, most of all in the magnets Fe and FeSn, at 1.7 and 2.6 times the measured."}, "notes": ["BoltzTraP2 interpolated the bands from 140 irreducible k-points. The sums over the Fermi surface are at 300 K, without spin–orbit coupling. The plasma frequency is Drude's, unscreened. All electrons are taken to have one mean free path λ, which isn't calculated. Correlations that make electrons heavier are left out."], "caution": "Some of these results are doubtful; see the notes after them.", "structure": {"cell": {"a": 6.998, "c": 3.407}, "sites": [["Zr", "3f", 0.4006, 0, 0], ["Ni", "2d", "1/3", "2/3", 0.5], ["Rh", "1a", 0, 0, 0], ["Ga", "3g", 0.7258, 0, 0.5]], "relaxed_in": "r²SCAN", "starting_structure": "a calculated one from the Open Quantum Materials Database"}, "values": {"plasma_frequency_eV": 2.74, "rms_fermi_velocity_1e5_m_per_s": 3.19, "resistivity_times_mean_free_path_1e-16_ohm_m2": 23.2, "lowest_plasma_frequency_eV": 1.15, "highest_plasma_frequency_eV": 4.45, "resistivity_times_mean_free_path_along_best_axis_1e-16_ohm_m2": 9.22, "resistivity_times_mean_free_path_along_worst_axis_1e-16_ohm_m2": 96.7}, "ground_state": {"method": "r²SCAN", "program": "dft", "energy_above_hull_meV_per_atom": 20, "magnetic_order": "none"}, "notes_on_the_results": {"notes": ["The plasma frequency is 1.15 eV in the ab plane and 4.45 along c, with a root mean square of 2.74. On their own k-mesh, these sums have 0.45 states per eV and atom at the Fermi level.", "The resistivity times λ is 96.7 × 10⁻¹⁶ Ω m² in the ab plane and 9.22 along c, with a harmonic mean of 23.2.", "Its free electrons move almost only along one direction. Such a metal often opens a gap by a Peierls distortion, which needs a larger cell or less symmetry than the relaxation allows."]}, "run_times": {"this_property": ["r²SCAN single point with band energies, 2 runs (9 atoms, 432 k-points): 26 s (bands at 140 k-points) and 36 s (bands at 64 k-points) on 4 vCPUs (AMD EPYC).", "r²SCAN single point with band energies (9 atoms, 432 k-points, bands at 320 k-points): 23 s on 16 vCPUs (AMD EPYC).", "BoltzTraP2, band interpolation and Boltzmann transport, 2 runs (9 atoms, 6 bands): 5 s (64 irreducible k-points) and 5 s (140 irreducible k-points) on 4 vCPUs (AMD EPYC).", "Together these used 11 vCPU-minutes."]}}